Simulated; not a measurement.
{"fragment": "HCO", "formula": "CHO", "face": "hexagonal MoSi₂(10-11)", "about": "Part of a network of reactions for the thermal atomic layer deposition of MoSi2 on itself. The slab was cut from the crystal at rev-vdW-DF2's lattice (a = 4.612, c = 6.600 Å), and is 6.8 Å thick, with its lowest 45% of atoms held and Si outermost. In rev-vdW-DF2 it had the lowest surface energy, by only 0.7%, of 24 endings of 6 low-index faces that aren't polar, each in its smallest cell, at chemical potentials midway between those of the film's equilibria with its two neighbouring solids. In rev-vdW-DF2's tests of this slab with Cl, CO and an adatom, a finer k-mesh than the energies' moved an energy of adsorption by up to 0.02 eV (1.5%), a wider cell (where the site was the same) by 0.02 eV (1.3%), and more held layers by 0.03 eV (2.0%), where the percentages are of those energies' mean size. The solid MoSi2 of a cycle's reactions is the usual form, against which this one's static energy is +0.028 eV an atom in rev-vdW-DF2. The film is taken to be this form of the crystal, though it may grow in another, or be amorphous.", "method": "Plane-wave PAW DFT. rev-vdW-DF2 made the structures and vibrations, from starts that learned potentials proposed, and r²SCAN+rVV10, optB88-vdW and RPBE are single points on those structures. optB88-vdW is close kin to rev-vdW-DF2, so their agreement shows little, and RPBE has no dispersion, so it binds large fragments too weakly. A star marks what is adsorbed. Each fragment is alone in its cell on a clean face, where a film that grows is crowded and rough. Energies are electronic, with no zero-point energy unless they say so. The slab is Mo18Si42, with its lowest 27 atoms held, in a cell of 1.07 nm² by 22.5 Å, with a dipole correction. Its k-mesh is 2×2 shifted for structures and 3×3 for energies, which are extrapolated from a Gaussian smearing of 0.2 eV. Each energy had a search for lower electronic states. rev-vdW-DF2's also tested for a magnet, and the other methods have spin only where it found one. Free molecules and solids were relaxed in rev-vdW-DF2 too, in cells and meshes of their own, and each method has one cutoff for them and the slab. Atoms count as bonded within 1.22 times the sum of their covalent radii plus 0.1 Å, and hollows of different stacking aren't told apart. Wavenumbers are with the slab held still, so by the reduced mass the stretch of a bond to one of its atoms is too low, by up to about half where that atom is much the lighter.", "search": "The learned potential PET-MAD relaxed 40 starts, which were made by docking it at random sites. It then tried 16 changes to the lowest. Another learned potential relaxed 96 more starts. DFT relaxed 5 of the proposed structures.", "known_errors": ["Against 9 binding energies of H, O and small molecules on Ru, Rh and Ir, derived from measurements, the mean absolute error was 0.33 eV (29% of the mean size) in rev-vdW-DF2, 0.49 (43%) in r²SCAN+rVV10, 0.33 (29%) in optB88-vdW and 0.29 (25%) in RPBE. In rev-vdW-DF2, all of them were too strong. RPBE's error is mostly that of NH₃ and two alkanes, which it binds too weakly or not at all. In rev-vdW-DF2, 7 differences between them of over 0.2 eV (0.61 on average) were 25% off, and 100% had the right sign. So rev-vdW-DF2 missed our pass mark (0.2 eV and 25%, with differences under 50% off and 85% right in sign). Trends between faces are barely tested. No measured case had a halogen, a precursor or a large ligand, or was on Mo or a compound.", "A random 75 early fragments were searched again, about three times as hard and from another seed. In rev-vdW-DF2 that found a state over 0.1 eV lower (3% of a mean formation energy) in 6 of them, by at most 0.8 eV. The larger ones among them had had about 50 to 65 starts on PET-MAD, where later ones have 112."], "first_starts_that_became_something_else_on_PET-MAD": {"CO* + H*": 4}, "formation_energy_eV": {"reaction": "CH4(g) + H2O(g) → HCO* + 2.5 H2(g)", "rev-vdW-DF2": 0.96, "r²SCAN+rVV10": 1.12, "optB88-vdW": 0.86, "RPBE": 1.8, "range": "0.94 eV, 79% of their mean size (0.26 eV without RPBE)", "signs": "agree"}, "in_rev-vdW-DF2": {"bonded": "C to 1 Mo and 1 Si; O to 1 Mo and 1 Si", "bonds_to_the_slab_Å": {"C1–Si(s)": [1.89], "C1–Mo(s)": [2.34], "O3–Si(s)": [1.78], "O3–Mo(s)": [2.32]}, "own_bonds_Å": {"C1–H2": 1.1, "C1–O3": 1.48}, "bader_charge_e": -1.73, "bader_charges_e": {"C1": -0.52, "H2": 0.06, "O3": -1.27}, "work_function_eV": {"clean": 5.07, "with_it": 4.92}, "d_band_centre_of_the_bonded_atoms_when_clean_eV": -0.19, "largest_move_of_a_slab_atom_Å": 0.44, "wavenumbers_cm-1": "274 342 426 468 613 742 800 1192 3011", "poses_and_their_eV_above_it_on_the_structures_mesh": [["C to 1 Mo and 1 Si; O to 1 Mo and 1 Si", 0.0], ["C to 1 Mo and 1 Si; O to 2 Si", 0.1], ["C to 1 Mo and 1 Si; O to 1 Mo and 1 Si", 0.2], ["C to 2 Si; O to 1 Mo and 1 Si", 0.21], ["C to 1 Mo and 2 Si; O to 1 Si", 0.23]], "structure_Å": "C1 0.00 0.00 0.35; H2 0.56 -0.13 1.29; O3 -0.81 1.23 0.47; Mo(s) 1.26 -0.09 -1.62; Si(s) -0.96 -1.40 -0.47; Mo(s) -0.07 2.68 -1.19; Si(s) -2.53 1.11 0.06"}, "run_times": ["a search for a fragment's poses with the learned potential PET-MAD (63 atoms): 254 s on 16 vCPUs (Intel Xeon).", "relaxations with a learned potential, and not DFT (63 atoms): 11 s on one shared H100.", "rev-vdW-DF2 relaxation of a slab, 6 runs (60 to 63 atoms): 35 to 210 s each on 16 vCPUs (AMD EPYC, Intel Xeon).", "rev-vdW-DF2 single point on a slab, with a search for lower electronic states, 4 runs (60 to 63 atoms): 17 to 202 s each on 16 vCPUs (AMD EPYC).", "r²SCAN+rVV10 single point on a slab, with a search for lower electronic states, 2 runs (60 to 63 atoms): 61 to 105 s each on 16 vCPUs (AMD EPYC, Intel Xeon).", "optB88-vdW single point on a slab, with a search for lower electronic states, 2 runs (60 to 63 atoms): 88 to 101 s each on 16 vCPUs (Intel Xeon).", "RPBE single point on a slab, with a search for lower electronic states, 2 runs (60 to 63 atoms): 34 to 42 s each on 16 vCPUs (Intel Xeon).", "rev-vdW-DF2 force constants of an adsorbate by finite differences in the DFT code (63 atoms): 207 s on 16 vCPUs (AMD EPYC)."]}